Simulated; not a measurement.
{"formula": "Cu2MgSiSe4", "space_group": "I-42m", "property": "elastic stiffness", "method": {"name": "r²SCAN, from the stresses under strains of about 1% with the atoms relaxed, at 0 K", "program": "dft", "known_error": "In our tests of r²SCAN on semiconductors and insulators without moments, the bulk modulus was typically 6% from the measured one (167 crystals), and the shear modulus 4%, mostly too high (57)."}, "notes": ["The constants are the independent ones, in Voigt's notation, with x along a and y in the plane of a and b.", "The first three moduli are a polycrystal's, as Hill's means of Reuss's and Voigt's bounds, and they give the sound speeds and the Debye temperature. The hydrostatic bulk modulus is a single crystal's, in the limit of zero pressure. The minimum conductivity is Cahill's estimate of what vibrations alone would carry in the same solid fully disordered, at high temperature, and isn't the crystal's.", "An elastically stable crystal can still have unstable vibrations.", "The remaining notes are on the crystal's structure and ground state.", "r²SCAN puts Cu's and Ag's filled d levels too high, so such a compound's gap is typically 0.6 to 1.1 eV too narrow, and can close."], "structure": {"cell": {"a": 5.681, "c": 10.869}, "sites": [["Cu", "4d", 0, 0.5, 0.25], ["Mg", "2a", 0, 0, 0], ["Si", "2b", 0, 0, 0.5], ["Se", "8i", 0.228, 0.228, 0.3718]], "relaxed_in": "r²SCAN", "starting_structure": "a calculated one from the Open Quantum Materials Database"}, "values": {"bulk_modulus_GPa": 66.5, "shear_modulus_GPa": 26.3, "young_modulus_GPa": 69.7, "poisson_ratio": 0.33, "elastically_stable": true, "elastic_constants_GPa": {"C11": 91.3, "C12": 58.6, "C13": 54.3, "C33": 83.3, "C44": 36.1, "C66": 36.0}, "density_g_per_cm3": 4.69, "hydrostatic_bulk_modulus_GPa": 66.3, "bulk_modulus_bounds_GPa": [66.3, 66.7], "shear_modulus_bounds_GPa": [24.4, 28.2], "universal_anisotropy_index": 0.79, "bulk_over_shear_modulus": 2.53, "young_moduli_along_x_y_z_GPa": [46.3, 46.3, 44.0], "linear_compressibilities_along_x_y_z_per_TPa": [4.4, 4.4, 6.27], "longitudinal_sound_speed_km_per_s": 4.65, "transverse_sound_speed_km_per_s": 2.37, "mean_sound_speed_km_per_s": 2.65, "debye_temperature_K": 282, "minimum_lattice_thermal_conductivity_W_per_m_K": 0.67}, "measured": ["Measured on Cu2MgSiSe4 (phase not stated): density 4.676 g/cm³ (single crystal, orthorhombic, calculated from X-ray cell).", "Measured on Cu2MgSiSe4 (orthorhombic, Pmn21): density 4.676 g/cm³ (single crystal, calculated from X-ray cell)."], "ground_state": {"method": "r²SCAN", "program": "dft", "energy_above_hull_meV_per_atom": 15, "magnetic_order": "none"}, "run_times": {"this_property": ["r²SCAN relaxation in a fixed cell for the elastic constants, 2 runs (8 atoms, 5×5×5 k-mesh, 4 steps): 14 to 15 s each on 16 vCPUs (AMD EPYC).", "r²SCAN relaxation in a fixed cell for the elastic constants, 3 runs (8 atoms, 5×5×5 k-mesh): from 17 s (2 steps) to 40 s (5 steps) on 4 vCPUs (AMD EPYC), summing to 92 s.", "Together these used 14 vCPU-minutes."]}}